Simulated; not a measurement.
{"material": "amorphous Ga₀.₆La₀.₄O₁.₅ on GaN", "family": "amorphous insulators on GaN and silicon carbide", "design": {"channel": "GaN", "host": "Ga", "guest": "La", "share": 0.4, "nitrogen": 0}, "what": "one cell of amorphous Ga₀.₆La₀.₄O₁.₅", "formula": "Ga25La17O63", "method": "Quenched from the melt with the learned potential PET-MAD, which also gave the vibrations, and relaxed with its cell in r²SCAN (our DFT code). The gap with vibrations is from one snapshot, so its difference from the gap at rest is noisy. A gap is at Γ. It passes over one filled level for every 20 anions, and up to as many empty ones that are spread over fewer than ten atoms. The optical permittivity is from r²SCAN in VASP.", "check_against_measurements": {"summary": "Barriers for holes were compared with 18 photoemission values from three groups, mostly of simple oxides on GaN. A change of insulator within one group's values was 0.63 eV off, against 1.03 eV for predicting no change, but among the metal oxides alone it was hardly better than predicting no change. Barriers for electrons failed the same check (1.6 eV off, no better than no change), and oxynitrides, the interface's own dipole and the other properties are unchecked.", "properties": {"barrier for holes": {"bar": "missed, with an error in a change of 0.63 eV, where 0.5 was allowed and predicting no change gives 1.03", "least_change_taken_as_resolved": "0.65 eV"}}, "failed": {"barrier for electrons": "an error in a change of 1.63 eV, against a bar of 0.50 and 1.60 for predicting no change"}}, "known_limit": "Against 12 measured cases on GaN and SiC, ten of this method's conduction edges were within about 0.8 eV, as often high as low. MgO's was about 3 eV too low, and that of an oxide of Al and Ti 1.5 eV too high. So a change in the barrier for electrons between insulators was no better than predicting none.", "caveats": ["By our own rule, a cell is partly crystallised if its cations' strongest Bragg peak is over half a perfect crystal's. Glassy ones have 0.15 to 0.4 of it, and some lie between.", "The hybrid's gaps of these glasses can miss those of real films by about 2 eV either way. Silica's is 9.9 eV against a measured 8.9 (Afanas'ev and Stesmans, 2000), and MgO's barriers on GaN are 2.3 eV for holes and 0.1 for electrons, against a measured 1.2 and 2.8 (Supardan and colleagues, 2019)."], "quench_ps": 14.1, "partly_crystallised": false, "density_g_cm3": 5.481, "optical_permittivity_zz": 3.68, "gap_ev": {"r2scan": 3.403, "hse06": 4.44, "dielectric_dependent_pbe0": 5.378, "dielectric_dependent_pbe0_with_vibrations": 5.03}, "cations": {"Ga": {"anions_around": 4.2, "median_bond_angstrom": 1.856}, "La": {"anions_around": 7.235, "median_bond_angstrom": 2.526}}, "largest_force_left_ev_angstrom": 0.026, "structure_from_learned_potential": {"lattice_angstrom": [[11.558, 0.0, 0.0], [0.0, 11.558, 0.0], [0.0, 0.0, 11.558]], "sites_fractional": [["Ga", 0.9349, 0.4947, 0.3459], ["O", 0.1047, 0.8242, 0.8894], ["O", 0.4853, 0.4126, 0.3261], ["Ga", 0.2179, 0.1394, 0.6812], ["La", 0.8012, 0.5945, 0.1142], ["O", 0.8035, 0.9994, 0.7427], ["O", 0.0253, 0.0469, 0.8188], ["La", 0.3349, 0.2499, 0.3845], ["O", 0.2048, 0.8724, 0.5221], ["O", 0.5761, 0.6563, 0.3533], ["O", 0.8528, 0.1251, 0.5536], ["O", 0.9487, 0.8849, 0.6329], ["O", 0.7403, 0.7645, 0.9762], ["O", 0.8848, 0.608, 0.7458], ["La", 0.2043, 0.498, 0.1957], ["Ga", 0.9618, 0.5257, 0.8639], ["La", 0.4309, 0.9987, 0.0544], ["O", 0.8045, 0.0236, 0.2846], ["Ga", 0.752, 0.2816, 0.0078], ["Ga", 0.9941, 0.3129, 0.1395], ["O", 0.462, 0.3203, 0.5562], ["Ga", 0.7772, 0.878, 0.631], ["Ga", 0.6895, 0.084, 0.8208], ["La", 0.2008, 0.5166, 0.5824], ["O", 0.0604, 0.6681, 0.5816], ["O", 0.384, 0.6145, 0.1993], ["O", 0.7808, 0.5089, 0.3099], ["Ga", 0.5077, 0.0297, 0.3327], ["O", 0.028, 0.1811, 0.0321], ["O", 0.0332, 0.3851, 0.2866], ["O", 0.6184, 0.3459, 0.9513], ["O", 0.5927, 0.0788, 0.4596], ["Ga", 0.4849, 0.4579, 0.481], ["Ga", 0.6094, 0.8236, 0.8854], ["O", 0.6546, 0.3743, 0.7268], ["La", 0.8938, 0.8046, 0.8554], ["O", 0.8297, 0.4542, 0.924], ["O", 0.079, 0.1242, 0.6048], ["O", 0.9089, 0.9634, 0.0248], ["La", 0.449, 0.9667, 0.6463], ["Ga", 0.6868, 0.4629, 0.8514], ["O", 0.4524, 0.1475, 0.2391], ["Ga", 0.5211, 0.5514, 0.2487], ["Ga", 0.0606, 0.8182, 0.5376], ["La", 0.4992, 0.3051, 0.1237], ["La", 0.0132, 0.2413, 0.4398], ["O", 0.2288, 0.6211, 0.998], ["Ga", 0.9171, 0.5975, 0.5928], ["O", 0.5443, 0.93, 0.2183], ["O", 0.3301, 0.562, 0.7469], ["La", 0.4492, 0.6284, 0.9982], ["Ga", 0.2363, 0.0087, 0.4518], ["Ga", 0.1647, 0.969, 0.8765], ["Ga", 0.9492, 0.0509, 0.6663], ["O", 0.2683, 0.0081, 0.7649], ["O", 0.8145, 0.6817, 0.4928], ["O", 0.3838, 0.5745, 0.51], ["O", 0.4784, 0.8055, 0.5478], ["O", 0.5789, 0.1357, 0.7215], ["O", 0.7059, 0.7877, 0.7346], ["O", 0.1107, 0.8031, 0.1534], ["O", 0.3705, 0.959, 0.3799], ["O", 0.0934, 0.4035, 0.0531], ["O", 0.3472, 0.4215, 0.947], ["O", 0.5898, 0.586, 0.8557], ["O", 0.3135, 0.1104, 0.553], ["O", 0.4803, 0.8191, 0.7877], ["O", 0.1003, 0.4827, 0.8016], ["La", 0.0588, 0.0159, 0.1744], ["O", 0.5086, 0.8125, 0.019], ["O", 0.8358, 0.342, 0.1303], ["La", 0.7193, 0.9218, 0.1232], ["La", 0.5134, 0.6558, 0.6735], ["O", 0.215, 0.0227, 0.0212], ["O", 0.6321, 0.4995, 0.5311], ["La", 0.4616, 0.3038, 0.7966], ["O", 0.7554, 0.905, 0.4786], ["O", 0.7917, 0.7653, 0.2363], ["O", 0.9473, 0.4661, 0.5049], ["O", 0.6892, 0.1712, 0.1163], ["O", 0.9612, 0.1811, 0.2413], ["O", 0.996, 0.831, 0.3843], ["O", 0.8037, 0.1795, 0.8924], ["Ga", 0.1109, 0.725, 0.0129], ["Ga", 0.9327, 0.0955, 0.9395], ["O", 0.9714, 0.6468, 0.9769], ["O", 0.1901, 0.3496, 0.4741], ["La", 0.6666, 0.2743, 0.5633], ["O", 0.2613, 0.2589, 0.7723], ["Ga", 0.8345, 0.8064, 0.3794], ["O", 0.5986, 0.5249, 0.1153], ["Ga", 0.7976, 0.1915, 0.2339], ["Ga", 0.7023, 0.5882, 0.421], ["La", 0.22, 0.2533, 0.9807], ["Ga", 0.0767, 0.7249, 0.2892], ["O", 0.6262, 0.985, 0.9264], ["O", 0.1952, 0.651, 0.3605], ["O", 0.7645, 0.2358, 0.3822], ["O", 0.9847, 0.6062, 0.2405], ["Ga", 0.7555, 0.0654, 0.4318], ["O", 0.1558, 0.099, 0.3506], ["O", 0.4232, 0.1856, 0.9759], ["La", 0.3821, 0.75, 0.3814], ["Ga", 0.2398, 0.5172, 0.8705], ["O", 0.2943, 0.3209, 0.1831]]}, "structure_after_r2scan": {"lattice_angstrom": [[11.449, -0.104, -0.103], [-0.104, 11.788, -0.153], [-0.103, -0.153, 11.48]], "sites_fractional": [["Ga", 0.9391, 0.4929, 0.3433], ["O", 0.1089, 0.8271, 0.8897], ["O", 0.4878, 0.4198, 0.3202], ["Ga", 0.2209, 0.1392, 0.6806], ["La", 0.8044, 0.5907, 0.1108], ["O", 0.8004, 0.9975, 0.74], ["O", 0.024, 0.0442, 0.821], ["La", 0.325, 0.2513, 0.3824], ["O", 0.2074, 0.8788, 0.5279], ["O", 0.5805, 0.6576, 0.3596], ["O", 0.8536, 0.1193, 0.5541], ["O", 0.9479, 0.883, 0.6333], ["O", 0.7396, 0.7646, 0.9699], ["O", 0.8858, 0.6142, 0.7433], ["La", 0.2068, 0.5007, 0.1892], ["Ga", 0.9619, 0.5331, 0.8602], ["La", 0.4336, 0.0049, 0.0515], ["O", 0.8046, 0.026, 0.2823], ["Ga", 0.7485, 0.2753, 0.0107], ["Ga", 0.9953, 0.3115, 0.1396], ["O", 0.4594, 0.3209, 0.5455], ["Ga", 0.7739, 0.8761, 0.6274], ["Ga", 0.687, 0.0819, 0.8172], ["La", 0.1988, 0.5141, 0.5871], ["O", 0.0675, 0.6721, 0.5843], ["O", 0.387, 0.6182, 0.1969], ["O", 0.7827, 0.5087, 0.3091], ["Ga", 0.5018, 0.0342, 0.3332], ["O", 0.0285, 0.1796, 0.0339], ["O", 0.0382, 0.3855, 0.2874], ["O", 0.6204, 0.3471, 0.9538], ["O", 0.5954, 0.0769, 0.4599], ["Ga", 0.4848, 0.458, 0.478], ["Ga", 0.6084, 0.8258, 0.8838], ["O", 0.658, 0.3652, 0.7271], ["La", 0.8944, 0.8059, 0.8542], ["O", 0.8322, 0.4646, 0.923], ["O", 0.0785, 0.1222, 0.6063], ["O", 0.9047, 0.9648, 0.0241], ["La", 0.4412, 0.9595, 0.6567], ["Ga", 0.6883, 0.4593, 0.8509], ["O", 0.4486, 0.1532, 0.2455], ["Ga", 0.5243, 0.5574, 0.2476], ["Ga", 0.064, 0.8182, 0.541], ["La", 0.5001, 0.3093, 0.129], ["La", 0.0075, 0.2411, 0.4442], ["O", 0.23, 0.6236, 0.9964], ["Ga", 0.9222, 0.602, 0.5913], ["O", 0.5448, 0.9425, 0.2148], ["O", 0.3336, 0.554, 0.7502], ["La", 0.453, 0.6336, 0.9948], ["Ga", 0.2373, 0.0078, 0.4505], ["Ga", 0.1636, 0.9716, 0.8785], ["Ga", 0.9496, 0.0469, 0.666], ["O", 0.2695, 0.0139, 0.7709], ["O", 0.8172, 0.6822, 0.4939], ["O", 0.3817, 0.5702, 0.5079], ["O", 0.4727, 0.8046, 0.5518], ["O", 0.5714, 0.1331, 0.7228], ["O", 0.6992, 0.7897, 0.7293], ["O", 0.1105, 0.8074, 0.1541], ["O", 0.3652, 0.955, 0.37], ["O", 0.093, 0.4006, 0.0497], ["O", 0.345, 0.4234, 0.9539], ["O", 0.5855, 0.5743, 0.8506], ["O", 0.3185, 0.1075, 0.5547], ["O", 0.4718, 0.8092, 0.7936], ["O", 0.0982, 0.4856, 0.7971], ["La", 0.0592, 0.0177, 0.1757], ["O", 0.5147, 0.8161, 0.0235], ["O", 0.8379, 0.3435, 0.1271], ["La", 0.7179, 0.9123, 0.124], ["La", 0.5125, 0.6532, 0.6723], ["O", 0.216, 0.0254, 0.0254], ["O", 0.6332, 0.4992, 0.5339], ["La", 0.4623, 0.3051, 0.8002], ["O", 0.7547, 0.9009, 0.4737], ["O", 0.7938, 0.7629, 0.2332], ["O", 0.9532, 0.4717, 0.504], ["O", 0.6832, 0.1737, 0.1192], ["O", 0.9611, 0.1833, 0.2413], ["O", 0.9974, 0.8266, 0.3866], ["O", 0.8019, 0.1768, 0.8939], ["Ga", 0.116, 0.7298, 0.0114], ["Ga", 0.9297, 0.0934, 0.9405], ["O", 0.9744, 0.653, 0.975], ["O", 0.1846, 0.344, 0.4861], ["La", 0.6599, 0.2673, 0.5597], ["O", 0.2614, 0.2598, 0.774], ["Ga", 0.8348, 0.7991, 0.3804], ["O", 0.6, 0.5314, 0.113], ["Ga", 0.7965, 0.1875, 0.2367], ["Ga", 0.7047, 0.5829, 0.4238], ["La", 0.2202, 0.2519, 0.9822], ["Ga", 0.0759, 0.726, 0.2856], ["O", 0.6227, 0.9849, 0.9215], ["O", 0.1972, 0.6553, 0.3542], ["O", 0.7704, 0.2359, 0.3864], ["O", 0.9873, 0.6021, 0.2369], ["Ga", 0.7566, 0.0586, 0.4319], ["O", 0.154, 0.0982, 0.3535], ["O", 0.4244, 0.1893, 0.9781], ["La", 0.3819, 0.7494, 0.3808], ["Ga", 0.2395, 0.5132, 0.8721], ["O", 0.2919, 0.3226, 0.1841]]}, "run_times": ["r²SCAN and HSE06 on the channel's crystal in our DFT code (4 atoms): 11 s on 16 vCPUs (Intel Xeon).", "melt, quench and vibrations of the glass with PET-MAD, 6 runs (105 atoms): 949 to 1,960 s each on 4 vCPUs (AMD EPYC, Intel Xeon).", "r²SCAN relaxation of the glass in our DFT code, 6 runs (105 atoms): 133 to 322 s each on 16 vCPUs (AMD EPYC).", "levels of the glass in our DFT code, once with HSE06 and twice with dielectric-dependent PBE0, 6 runs (105 atoms): 443 to 688 s each on 16 vCPUs (AMD EPYC, Intel Xeon).", "melt and quench of the insulator on the channel with PET-MAD, 10 runs (292 atoms): 711 to 6,301 s each on 16 vCPUs (AMD EPYC, Intel Xeon).", "r²SCAN relaxation of the stack in our DFT code, 10 runs (382 atoms): 344 to 1,364 s each on 16 vCPUs (AMD EPYC, Intel Xeon)."]}